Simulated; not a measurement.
{"formula": "LaPdO3", "space_group": "Pnma", "property": "optical response and colour of a metal", "method": {"name": "r²SCAN", "program": "dft", "known_error": "In our tests on 21 metals, its reflectance near 633 nm missed the measured one by 4 percentage points in the median, but by 19 to 28 in copper, TiN and AuAl₂, and in an earlier test by 38 in VN."}, "notes": ["The spectrum is that of independent particles, without local fields or spin–orbit coupling. The free electrons' damping isn't calculated, but taken as 0.1 eV. The transitions between bands are smeared by 0.1 eV, and their lifetimes, which would smooth peaks and dips, are left out.", "A reflectance is a flat surface's at normal incidence, and the colour is that of its mirror reflection in daylight. They and ε are means over polarisations. The film is free-standing and has that mean ε, and the sunlight is AM1.5G. The sphere is far smaller than the wavelength, and a value for a range is a mean over photon energy.", "r²SCAN misplaces the f levels of La, so the transitions from or to them are unreliable.", "The lowest plasmon is taken as the first energy at which ε₁ rises through zero with an ε₂ under 2, or under 5 if that zero is sharp. The strongest peak of energy loss can lie far higher. Over 8 eV ε₁ often grazes zero, so the plasmon can be many eV wide, and another zero could have counted. Its energy hasn't been tested against measurement."], "structure": {"cell": {"a": 5.919, "b": 7.805, "c": 5.632}, "sites": [["La", "4c", 0.0633, 0.25, 0.4833], ["Pd", "4a", 0, 0, 0], ["O", "4c", 0.467, 0.25, 0.6017], ["O", "8d", 0.2031, 0.5482, 0.6996]], "relaxed_in": "r²SCAN", "starting_structure": "a measured one from the Crystallography Open Database"}, "values": {"unscreened_plasma_energy_of_free_electrons_eV": 3.36, "least_unscreened_plasma_energy_over_polarisations_eV": 1.92, "polarisation_of_plasmon_and_onset": "along a", "lowest_plasmon_eV": 12.04, "interband_onset_eV": null, "reflectance_percent": {"450 nm": 23, "550 nm": 35, "633 nm": 41, "650 nm": 40}, "permittivity_at_633_nm": {"ε1": 1.2, "ε2": 9.3}, "interband_ε2": {"0.5 eV": 8.4, "0.75 eV": 5.0, "1 eV": 3.6, "1.25 eV": 4.1, "1.5 eV": 8.4, "2 eV": 8.8, "3 eV": 4.8, "5 eV": 2.4}, "colour_CIELAB": {"L*": 66, "a*": 2, "b*": 17, "C*": 17}, "sunlight_absorbed_by_an_opaque_piece_percent": 62, "daylight_through_a_10_nm_film_percent": 54, "width_of_hyperbolic_range_eV": 0.35, "absorption_of_a_small_sphere_in_water_um2_per_um3": {"400 to 700 nm": 25, "700 to 1350 nm": 11}, "mean_interband_ε2_from_800_to_2500_nm": 5.4}, "ground_state": {"method": "r²SCAN", "program": "dft", "energy_above_hull_meV_per_atom": 41, "magnetic_order": "none"}, "notes_on_the_results": {"notes": ["The free electrons' plasma energy is 3.36 eV (4.0 along a, 1.9 along b and 3.8 along c). The plasmon is given for light polarised along a, where the crystal conducts best. That polarisation's ε₁ first rises through zero at 1.26 eV, but with an ε₂ of 5.7 that is too damped to count as a plasmon. The lowest zero that is sharp, or has little loss, is the plasmon at 12.04 eV.", "Up to 8 eV, the mean ε₂ of the transitions between bands has local peaks of 9.5 at 1.8 eV and 3.8 at 5.4 eV. For light polarised along a, the ε₂ of the transitions between bands is already over 1 at 0.3 eV, the lowest energy that is looked at, so no onset is given. A clear window, in which it stays under 1 just above the plasmon, is looked for only where the plasmon lies under 5 eV.", "At 633 nm, by axis, ε is −1.5 + 9.7i along a, 5.9 + 9.3i along b and −0.72 + 9.1i along c. Depending on the polarisation, it reflects 45% along a, 35% along b and 42% along c, a contrast of 11 points by the unrounded values.", "Between 0.5 and 5 eV, a small sphere of it in water absorbs with its most prominent peak at 3.33 eV, where its cross-section for each volume is 37 μm² per μm³ and ε is 0.72 + 3.7i for the polarisation that absorbs most. The sphere's plasmon needs ε₁ near −3.5 and a small ε₂.", "From 0.73 eV to 1.08 eV the crystal is hyperbolic: ε₁ is negative for one polarisation and positive for another, and in both larger in size than ε₂. The loss matters least at 0.89 eV, where ε is −13 + 7.0i along a, 6.1 + 3.2i along b and −11 + 6.7i along c. Its lower end is set by the positive ε₁, and just beyond it ε is 3.6 + 3.8i along b. Its upper end is set by the negative ε₁, and just beyond it ε is −5.2 + 5.3i along a."]}, "run_times": {"this_property": ["r²SCAN single point with independent-particle optics (20 atoms, 240 k-points, 150 empty bands): 94 min on 16 vCPUs (AMD EPYC)."]}}